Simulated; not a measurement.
{"series": "Gases splitting across B–O in borosilicate glass with four B to 15 Si", "what_changes": "the gas", "about": "These values are gathered from the members' own records, and the series may have further members that aren't given here. A pair of members is compared in the methods that have both. The methods disagree on it if two put it in opposite orders, each by more than any stated margin, and it's otherwise too close to tell if one is within that margin. Signs are counted likewise. A percentage is null where the mean size is within the margin. Agreement between methods doesn't show that they're right.", "quantities": [{"quantity": "the lowest top over the free gas, in eV", "methods_and_checks": ["Plane-wave PAW DFT in VASP 6.6.1, at Γ, in periodic amorphous cells with no surface, which a learned potential quenched or annealed and DFT relaxed. The learned potential PET-MAD searched the bonds, and r²SCAN+rVV10 repeated a few. The other methods are single points at its structures. A molecule H–Y splits across a bond M–X, to give M–Y and X–H. It reacts, with no second one to help it, and energies have no zero-point term. A top is a path's highest saddle, and its barrier counts from the lowest minimum found before it, inside the film. A lowest value is among the few bonds that DFT repeated, and a typical one is a mean over about three near the potential's median. Energies over the free gas include the strain of making room in a cell of fixed volume, which a surface would spare, and which can outweigh the bonds' own energies in a dense film or for a large molecule. At a metal, Y usually ends among several cations, of which M is only one and needn't be the nearest, so a film's different bonds can give much the same products. In a silicate X may have no second Si, so that the reaction there cuts no bridge between two Si. These reactions missed our thin check against measurements: the lowest energies of reaction were about 1.1 eV (530%) too low, the measured ones lay between our lowest and typical ones, and one of three orders was wrong. In small molecules all four functionals put such tops about 0.2 eV (15%) under CCSD(T)'s, so their agreement doesn't bound the error. A typical value is also unsure by about 0.2 eV (11 to 27%), from the choice of bonds. In films with a metal, a harder search moved values by up to 0.4 eV (about half their size), and a large molecule's typical ones by far more."], "members": [{"member": "H₂", "r²SCAN+rVV10": 1.79, "r²SCAN": 1.87, "rev-vdW-DF2": 1.76, "PBE0-D3(BJ)": 1.74}, {"member": "NH₃", "r²SCAN+rVV10": 0.29, "r²SCAN": 0.52, "rev-vdW-DF2": 0.34, "PBE0-D3(BJ)": 0.32}, {"member": "H₂O", "r²SCAN+rVV10": 0.25, "r²SCAN": 0.44, "rev-vdW-DF2": 0.3, "PBE0-D3(BJ)": 0.35}, {"member": "HF", "r²SCAN+rVV10": 0.29, "r²SCAN": 0.43, "rev-vdW-DF2": 0.34, "PBE0-D3(BJ)": 0.44}, {"member": "HCl", "note": "M and X stay bonded.", "r²SCAN+rVV10": 0.42, "r²SCAN": 0.67, "rev-vdW-DF2": 0.45, "PBE0-D3(BJ)": 0.47}], "agreement": {"margin": 0.1, "all methods": {"on_each_member's_sign": {"agree": 5, "disagree": 0}, "on_each_pair's_order": {"agree": 6, "disagree": 0, "too_close_to_tell": 4}}, "r²SCAN against r²SCAN+rVV10": {"on_each_member's_sign": {"agree": 5, "disagree": 0}, "on_each_pair's_order": {"agree": 7, "disagree": 0, "too_close_to_tell": 3}, "mean_difference": 0.178, "mean_absolute_difference_as_percent_of_the_mean_size": 29.3, "mean_absolute_difference_in_changes_between_members_as_percent_of_their_mean_size": 13.4}, "rev-vdW-DF2 against r²SCAN+rVV10": {"on_each_member's_sign": {"agree": 5, "disagree": 0}, "on_each_pair's_order": {"agree": 7, "disagree": 0, "too_close_to_tell": 3}, "mean_difference": 0.03, "mean_absolute_difference_as_percent_of_the_mean_size": 6.9, "mean_absolute_difference_in_changes_between_members_as_percent_of_their_mean_size": 5.6}, "PBE0-D3(BJ) against r²SCAN+rVV10": {"on_each_member's_sign": {"agree": 5, "disagree": 0}, "on_each_pair's_order": {"agree": 6, "disagree": 0, "too_close_to_tell": 4}, "mean_difference": 0.056, "mean_absolute_difference_as_percent_of_the_mean_size": 12.5, "mean_absolute_difference_in_changes_between_members_as_percent_of_their_mean_size": 14.6}}}, {"quantity": "the barrier at the bond with the lowest top, in eV", "methods_and_checks": ["Plane-wave PAW DFT in VASP 6.6.1, at Γ, in periodic amorphous cells with no surface, which a learned potential quenched or annealed and DFT relaxed. The learned potential PET-MAD searched the bonds, and r²SCAN+rVV10 repeated a few. The other methods are single points at its structures. A molecule H–Y splits across a bond M–X, to give M–Y and X–H. It reacts, with no second one to help it, and energies have no zero-point term. A top is a path's highest saddle, and its barrier counts from the lowest minimum found before it, inside the film. A lowest value is among the few bonds that DFT repeated, and a typical one is a mean over about three near the potential's median. Energies over the free gas include the strain of making room in a cell of fixed volume, which a surface would spare, and which can outweigh the bonds' own energies in a dense film or for a large molecule. At a metal, Y usually ends among several cations, of which M is only one and needn't be the nearest, so a film's different bonds can give much the same products. In a silicate X may have no second Si, so that the reaction there cuts no bridge between two Si. These reactions missed our thin check against measurements: the lowest energies of reaction were about 1.1 eV (530%) too low, the measured ones lay between our lowest and typical ones, and one of three orders was wrong. In small molecules all four functionals put such tops about 0.2 eV (15%) under CCSD(T)'s, so their agreement doesn't bound the error. A typical value is also unsure by about 0.2 eV (11 to 27%), from the choice of bonds. In films with a metal, a harder search moved values by up to 0.4 eV (about half their size), and a large molecule's typical ones by far more."], "members": [{"member": "H₂", "r²SCAN+rVV10": 1.86, "r²SCAN": 1.86, "rev-vdW-DF2": 1.8, "PBE0-D3(BJ)": 1.82}, {"member": "NH₃", "r²SCAN+rVV10": 1.35, "r²SCAN": 1.35, "rev-vdW-DF2": 1.32, "PBE0-D3(BJ)": 1.4}, {"member": "H₂O", "r²SCAN+rVV10": 0.83, "r²SCAN": 0.83, "rev-vdW-DF2": 0.77, "PBE0-D3(BJ)": 0.84}, {"member": "HF", "r²SCAN+rVV10": 0.88, "r²SCAN": 0.88, "rev-vdW-DF2": 0.82, "PBE0-D3(BJ)": 0.89}, {"member": "HCl", "note": "M and X stay bonded.", "r²SCAN+rVV10": 0.88, "r²SCAN": 0.91, "rev-vdW-DF2": 0.9, "PBE0-D3(BJ)": 0.94}], "agreement": {"margin": 0.1, "all methods": {"on_each_member's_sign": {"agree": 5, "disagree": 0}, "on_each_pair's_order": {"agree": 7, "disagree": 0, "too_close_to_tell": 3}}, "r²SCAN against r²SCAN+rVV10": {"on_each_member's_sign": {"agree": 5, "disagree": 0}, "on_each_pair's_order": {"agree": 7, "disagree": 0, "too_close_to_tell": 3}, "mean_difference": 0.006, "mean_absolute_difference_as_percent_of_the_mean_size": 0.5, "mean_absolute_difference_in_changes_between_members_as_percent_of_their_mean_size": 2.4}, "rev-vdW-DF2 against r²SCAN+rVV10": {"on_each_member's_sign": {"agree": 5, "disagree": 0}, "on_each_pair's_order": {"agree": 7, "disagree": 0, "too_close_to_tell": 3}, "mean_difference": -0.038, "mean_absolute_difference_as_percent_of_the_mean_size": 4.0, "mean_absolute_difference_in_changes_between_members_as_percent_of_their_mean_size": 7.5}, "PBE0-D3(BJ) against r²SCAN+rVV10": {"on_each_member's_sign": {"agree": 5, "disagree": 0}, "on_each_pair's_order": {"agree": 7, "disagree": 0, "too_close_to_tell": 3}, "mean_difference": 0.018, "mean_absolute_difference_as_percent_of_the_mean_size": 2.9, "mean_absolute_difference_in_changes_between_members_as_percent_of_their_mean_size": 9.5}}}, {"quantity": "the lowest energy of reaction, in eV", "methods_and_checks": ["Plane-wave PAW DFT in VASP 6.6.1, at Γ, in periodic amorphous cells with no surface, which a learned potential quenched or annealed and DFT relaxed. The learned potential PET-MAD searched the bonds, and r²SCAN+rVV10 repeated a few. The other methods are single points at its structures. A molecule H–Y splits across a bond M–X, to give M–Y and X–H. It reacts, with no second one to help it, and energies have no zero-point term. A top is a path's highest saddle, and its barrier counts from the lowest minimum found before it, inside the film. A lowest value is among the few bonds that DFT repeated, and a typical one is a mean over about three near the potential's median. Energies over the free gas include the strain of making room in a cell of fixed volume, which a surface would spare, and which can outweigh the bonds' own energies in a dense film or for a large molecule. At a metal, Y usually ends among several cations, of which M is only one and needn't be the nearest, so a film's different bonds can give much the same products. In a silicate X may have no second Si, so that the reaction there cuts no bridge between two Si. These reactions missed our thin check against measurements: the lowest energies of reaction were about 1.1 eV (530%) too low, the measured ones lay between our lowest and typical ones, and one of three orders was wrong. In small molecules all four functionals put such tops about 0.2 eV (15%) under CCSD(T)'s, so their agreement doesn't bound the error. A typical value is also unsure by about 0.2 eV (11 to 27%), from the choice of bonds. In films with a metal, a harder search moved values by up to 0.4 eV (about half their size), and a large molecule's typical ones by far more."], "members": [{"member": "H₂", "r²SCAN+rVV10": 0.36, "r²SCAN": 0.44, "rev-vdW-DF2": 0.36, "PBE0-D3(BJ)": 0.31}, {"member": "NH₃", "r²SCAN+rVV10": -0.67, "r²SCAN": -0.47, "rev-vdW-DF2": -0.65, "PBE0-D3(BJ)": -0.66}, {"member": "H₂O", "r²SCAN+rVV10": -0.87, "r²SCAN": -0.71, "rev-vdW-DF2": -0.82, "PBE0-D3(BJ)": -0.81}, {"member": "HF", "r²SCAN+rVV10": -1.04, "r²SCAN": -0.91, "rev-vdW-DF2": -0.93, "PBE0-D3(BJ)": -0.92}, {"member": "HCl", "r²SCAN+rVV10": -0.41, "r²SCAN": -0.2, "rev-vdW-DF2": -0.43, "PBE0-D3(BJ)": -0.43}], "agreement": {"margin": 0.1, "all methods": {"on_each_member's_sign": {"agree": 5, "disagree": 0}, "on_each_pair's_order": {"agree": 10, "disagree": 0}}, "r²SCAN against r²SCAN+rVV10": {"on_each_member's_sign": {"agree": 5, "disagree": 0}, "on_each_pair's_order": {"agree": 10, "disagree": 0}, "mean_difference": 0.156, "mean_absolute_difference_as_percent_of_the_mean_size": 23.3, "mean_absolute_difference_in_changes_between_members_as_percent_of_their_mean_size": 10.1}, "rev-vdW-DF2 against r²SCAN+rVV10": {"on_each_member's_sign": {"agree": 5, "disagree": 0}, "on_each_pair's_order": {"agree": 10, "disagree": 0}, "mean_difference": 0.032, "mean_absolute_difference_as_percent_of_the_mean_size": 6.0, "mean_absolute_difference_in_changes_between_members_as_percent_of_their_mean_size": 9.5}, "PBE0-D3(BJ) against r²SCAN+rVV10": {"on_each_member's_sign": {"agree": 5, "disagree": 0}, "on_each_pair's_order": {"agree": 10, "disagree": 0}, "mean_difference": 0.024, "mean_absolute_difference_as_percent_of_the_mean_size": 7.8, "mean_absolute_difference_in_changes_between_members_as_percent_of_their_mean_size": 12.9}}}, {"quantity": "a typical top over the free gas, in eV", "methods_and_checks": ["Plane-wave PAW DFT in VASP 6.6.1, at Γ, in periodic amorphous cells with no surface, which a learned potential quenched or annealed and DFT relaxed. The learned potential PET-MAD searched the bonds, and r²SCAN+rVV10 repeated a few. The other methods are single points at its structures. A molecule H–Y splits across a bond M–X, to give M–Y and X–H. It reacts, with no second one to help it, and energies have no zero-point term. A top is a path's highest saddle, and its barrier counts from the lowest minimum found before it, inside the film. A lowest value is among the few bonds that DFT repeated, and a typical one is a mean over about three near the potential's median. Energies over the free gas include the strain of making room in a cell of fixed volume, which a surface would spare, and which can outweigh the bonds' own energies in a dense film or for a large molecule. At a metal, Y usually ends among several cations, of which M is only one and needn't be the nearest, so a film's different bonds can give much the same products. In a silicate X may have no second Si, so that the reaction there cuts no bridge between two Si. These reactions missed our thin check against measurements: the lowest energies of reaction were about 1.1 eV (530%) too low, the measured ones lay between our lowest and typical ones, and one of three orders was wrong. In small molecules all four functionals put such tops about 0.2 eV (15%) under CCSD(T)'s, so their agreement doesn't bound the error. A typical value is also unsure by about 0.2 eV (11 to 27%), from the choice of bonds. In films with a metal, a harder search moved values by up to 0.4 eV (about half their size), and a large molecule's typical ones by far more."], "members": [{"member": "H₂", "note": "It's over 3 bonds. M and X stay bonded at 2 of them.", "r²SCAN+rVV10": 2.05, "r²SCAN": 2.14, "rev-vdW-DF2": 2.02, "PBE0-D3(BJ)": 2.0}, {"member": "NH₃", "note": "It's over 3 bonds.", "r²SCAN+rVV10": 0.77, "r²SCAN": 1.0, "rev-vdW-DF2": 0.76, "PBE0-D3(BJ)": 0.79}, {"member": "H₂O", "note": "It's over 3 bonds.", "r²SCAN+rVV10": 0.67, "r²SCAN": 0.85, "rev-vdW-DF2": 0.72, "PBE0-D3(BJ)": 0.74}, {"member": "HF", "note": "It's over 3 bonds. M and X stay bonded at 2 of them.", "r²SCAN+rVV10": 0.63, "r²SCAN": 0.77, "rev-vdW-DF2": 0.67, "PBE0-D3(BJ)": 0.79}, {"member": "HCl", "note": "It's over 3 bonds. M and X stay bonded at 1 of them.", "r²SCAN+rVV10": 0.86, "r²SCAN": 1.14, "rev-vdW-DF2": 0.89, "PBE0-D3(BJ)": 0.96}], "agreement": {"margin": 0.1, "all methods": {"on_each_member's_sign": {"agree": 5, "disagree": 0}, "on_each_pair's_order": {"agree": 6, "disagree": 0, "too_close_to_tell": 4}}, "r²SCAN against r²SCAN+rVV10": {"on_each_member's_sign": {"agree": 5, "disagree": 0}, "on_each_pair's_order": {"agree": 7, "disagree": 0, "too_close_to_tell": 3}, "mean_difference": 0.184, "mean_absolute_difference_as_percent_of_the_mean_size": 18.5, "mean_absolute_difference_in_changes_between_members_as_percent_of_their_mean_size": 15.5}, "rev-vdW-DF2 against r²SCAN+rVV10": {"on_each_member's_sign": {"agree": 5, "disagree": 0}, "on_each_pair's_order": {"agree": 6, "disagree": 0, "too_close_to_tell": 4}, "mean_difference": 0.016, "mean_absolute_difference_as_percent_of_the_mean_size": 3.2, "mean_absolute_difference_in_changes_between_members_as_percent_of_their_mean_size": 6.9}, "PBE0-D3(BJ) against r²SCAN+rVV10": {"on_each_member's_sign": {"agree": 5, "disagree": 0}, "on_each_pair's_order": {"agree": 6, "disagree": 0, "too_close_to_tell": 4}, "mean_difference": 0.06, "mean_absolute_difference_as_percent_of_the_mean_size": 8.0, "mean_absolute_difference_in_changes_between_members_as_percent_of_their_mean_size": 16.5}}}, {"quantity": "a typical barrier, in eV", "methods_and_checks": ["Plane-wave PAW DFT in VASP 6.6.1, at Γ, in periodic amorphous cells with no surface, which a learned potential quenched or annealed and DFT relaxed. The learned potential PET-MAD searched the bonds, and r²SCAN+rVV10 repeated a few. The other methods are single points at its structures. A molecule H–Y splits across a bond M–X, to give M–Y and X–H. It reacts, with no second one to help it, and energies have no zero-point term. A top is a path's highest saddle, and its barrier counts from the lowest minimum found before it, inside the film. A lowest value is among the few bonds that DFT repeated, and a typical one is a mean over about three near the potential's median. Energies over the free gas include the strain of making room in a cell of fixed volume, which a surface would spare, and which can outweigh the bonds' own energies in a dense film or for a large molecule. At a metal, Y usually ends among several cations, of which M is only one and needn't be the nearest, so a film's different bonds can give much the same products. In a silicate X may have no second Si, so that the reaction there cuts no bridge between two Si. These reactions missed our thin check against measurements: the lowest energies of reaction were about 1.1 eV (530%) too low, the measured ones lay between our lowest and typical ones, and one of three orders was wrong. In small molecules all four functionals put such tops about 0.2 eV (15%) under CCSD(T)'s, so their agreement doesn't bound the error. A typical value is also unsure by about 0.2 eV (11 to 27%), from the choice of bonds. In films with a metal, a harder search moved values by up to 0.4 eV (about half their size), and a large molecule's typical ones by far more."], "members": [{"member": "H₂", "note": "It's over 3 bonds. M and X stay bonded at 2 of them.", "r²SCAN+rVV10": 1.94, "r²SCAN": 1.95, "rev-vdW-DF2": 1.92, "PBE0-D3(BJ)": 1.9}, {"member": "NH₃", "note": "It's over 3 bonds.", "r²SCAN+rVV10": 1.69, "r²SCAN": 1.69, "rev-vdW-DF2": 1.66, "PBE0-D3(BJ)": 1.72}, {"member": "H₂O", "note": "It's over 3 bonds.", "r²SCAN+rVV10": 1.19, "r²SCAN": 1.19, "rev-vdW-DF2": 1.18, "PBE0-D3(BJ)": 1.19}, {"member": "HF", "note": "It's over 3 bonds. M and X stay bonded at 2 of them.", "r²SCAN+rVV10": 1.08, "r²SCAN": 1.09, "rev-vdW-DF2": 1.04, "PBE0-D3(BJ)": 1.13}, {"member": "HCl", "note": "It's over 3 bonds. M and X stay bonded at 1 of them.", "r²SCAN+rVV10": 1.06, "r²SCAN": 1.08, "rev-vdW-DF2": 1.01, "PBE0-D3(BJ)": 1.08}], "agreement": {"margin": 0.1, "all methods": {"on_each_member's_sign": {"agree": 5, "disagree": 0}, "on_each_pair's_order": {"agree": 8, "disagree": 0, "too_close_to_tell": 2}}, "r²SCAN against r²SCAN+rVV10": {"on_each_member's_sign": {"agree": 5, "disagree": 0}, "on_each_pair's_order": {"agree": 8, "disagree": 0, "too_close_to_tell": 2}, "mean_difference": 0.008, "mean_absolute_difference_as_percent_of_the_mean_size": 0.6, "mean_absolute_difference_in_changes_between_members_as_percent_of_their_mean_size": 2.1}, "rev-vdW-DF2 against r²SCAN+rVV10": {"on_each_member's_sign": {"agree": 5, "disagree": 0}, "on_each_pair's_order": {"agree": 9, "disagree": 0, "too_close_to_tell": 1}, "mean_difference": -0.03, "mean_absolute_difference_as_percent_of_the_mean_size": 2.2, "mean_absolute_difference_in_changes_between_members_as_percent_of_their_mean_size": 4.2}, "PBE0-D3(BJ) against r²SCAN+rVV10": {"on_each_member's_sign": {"agree": 5, "disagree": 0}, "on_each_pair's_order": {"agree": 8, "disagree": 0, "too_close_to_tell": 2}, "mean_difference": 0.012, "mean_absolute_difference_as_percent_of_the_mean_size": 2.0, "mean_absolute_difference_in_changes_between_members_as_percent_of_their_mean_size": 8.9}}}, {"quantity": "a typical energy of reaction, in eV", "methods_and_checks": ["Plane-wave PAW DFT in VASP 6.6.1, at Γ, in periodic amorphous cells with no surface, which a learned potential quenched or annealed and DFT relaxed. The learned potential PET-MAD searched the bonds, and r²SCAN+rVV10 repeated a few. The other methods are single points at its structures. A molecule H–Y splits across a bond M–X, to give M–Y and X–H. It reacts, with no second one to help it, and energies have no zero-point term. A top is a path's highest saddle, and its barrier counts from the lowest minimum found before it, inside the film. A lowest value is among the few bonds that DFT repeated, and a typical one is a mean over about three near the potential's median. Energies over the free gas include the strain of making room in a cell of fixed volume, which a surface would spare, and which can outweigh the bonds' own energies in a dense film or for a large molecule. At a metal, Y usually ends among several cations, of which M is only one and needn't be the nearest, so a film's different bonds can give much the same products. In a silicate X may have no second Si, so that the reaction there cuts no bridge between two Si. These reactions missed our thin check against measurements: the lowest energies of reaction were about 1.1 eV (530%) too low, the measured ones lay between our lowest and typical ones, and one of three orders was wrong. In small molecules all four functionals put such tops about 0.2 eV (15%) under CCSD(T)'s, so their agreement doesn't bound the error. A typical value is also unsure by about 0.2 eV (11 to 27%), from the choice of bonds. In films with a metal, a harder search moved values by up to 0.4 eV (about half their size), and a large molecule's typical ones by far more."], "members": [{"member": "H₂", "note": "It's over 3 bonds. M and X stay bonded at 2 of them.", "r²SCAN+rVV10": 0.95, "r²SCAN": 1.05, "rev-vdW-DF2": 0.93, "PBE0-D3(BJ)": 0.89}, {"member": "NH₃", "note": "It's over 3 bonds.", "r²SCAN+rVV10": 0.19, "r²SCAN": 0.42, "rev-vdW-DF2": 0.23, "PBE0-D3(BJ)": 0.24}, {"member": "H₂O", "note": "It's over 3 bonds.", "r²SCAN+rVV10": -0.29, "r²SCAN": -0.11, "rev-vdW-DF2": -0.22, "PBE0-D3(BJ)": -0.19}, {"member": "HF", "note": "It's over 3 bonds. M and X stay bonded at 2 of them.", "r²SCAN+rVV10": -0.34, "r²SCAN": -0.18, "rev-vdW-DF2": -0.25, "PBE0-D3(BJ)": -0.18}, {"member": "HCl", "note": "It's over 3 bonds. M and X stay bonded at 1 of them.", "r²SCAN+rVV10": 0.52, "r²SCAN": 0.79, "rev-vdW-DF2": 0.6, "PBE0-D3(BJ)": 0.57}], "agreement": {"margin": 0.1, "all methods": {"on_each_member's_sign": {"agree": 5, "disagree": 0}, "on_each_pair's_order": {"agree": 9, "disagree": 0, "too_close_to_tell": 1}}, "r²SCAN against r²SCAN+rVV10": {"on_each_member's_sign": {"agree": 5, "disagree": 0}, "on_each_pair's_order": {"agree": 9, "disagree": 0, "too_close_to_tell": 1}, "mean_difference": 0.188, "mean_absolute_difference_as_percent_of_the_mean_size": 41.0, "mean_absolute_difference_in_changes_between_members_as_percent_of_their_mean_size": 12.1}, "rev-vdW-DF2 against r²SCAN+rVV10": {"on_each_member's_sign": {"agree": 5, "disagree": 0}, "on_each_pair's_order": {"agree": 9, "disagree": 0, "too_close_to_tell": 1}, "mean_difference": 0.052, "mean_absolute_difference_as_percent_of_the_mean_size": 13.1, "mean_absolute_difference_in_changes_between_members_as_percent_of_their_mean_size": 7.7}, "PBE0-D3(BJ) against r²SCAN+rVV10": {"on_each_member's_sign": {"agree": 5, "disagree": 0}, "on_each_pair's_order": {"agree": 9, "disagree": 0, "too_close_to_tell": 1}, "mean_difference": 0.06, "mean_absolute_difference_as_percent_of_the_mean_size": 18.3, "mean_absolute_difference_in_changes_between_members_as_percent_of_their_mean_size": 14.5}}}]}